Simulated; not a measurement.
{"formula": "YbAl2Ge2", "space_group": "P-3m1", "property": "electric field gradients and quadrupole couplings", "method": {"name": "r²SCAN", "program": "dft", "known_error": "In our tests on 74 crystals, 83 quadrupole couplings of various elements lay typically 10% from the measured ones, and within 25% four times in five, though small ones can be far off."}, "notes": ["The gradients are for atoms at rest. Vzz is the tensor's principal value of largest size. A coupling is the size of eQVzz/h, for the isotope's tabulated quadrupole moment Q (Stone, IAEA, INDC(NDS)-0833, 2021).", "Spin–orbit coupling is left out, which can move the gradients at and beside Yb. In our tests it moved some heavy elements' by next to nothing, and Bi's in Bi₂Se₃ by over half.", "The remaining notes are on the crystal's structure and ground state.", "r²SCAN binds trivalent Yb too weakly, by about 0.6 eV for each Yb atom beyond its usual error, and divalent YbCl₂ by 0.4, in our tests against measurement. It also puts Yb's filled 4f levels too high, which narrows the gap of a compound of divalent Yb or closes it."], "caution": "Some of these results are doubtful; see the notes after them.", "values": {"sites": {"Yb": {"Vzz_1e21_V_per_m2": null}, "Al": {"Vzz_1e21_V_per_m2": 0.0}, "Ge": {"Vzz_1e21_V_per_m2": -0.02}}}, "structure": {"cell": {"a": 4.179, "c": 6.878}, "sites": [["Yb", "1a", 0, 0, 0], ["Al", "2d", "1/3", "2/3", 0.3661], ["Ge", "2d", "1/3", "2/3", 0.7446]], "relaxed_in": "r²SCAN", "starting_structure": "a measured one from the Crystallography Open Database"}, "ground_state": {"method": "r²SCAN", "program": "dft", "energy_above_hull_meV_per_atom": 0, "magnetic_order": "none"}, "notes_on_the_results": {"notes": ["In 10²¹ V/m², Vzz comes out as +0.89 (asymmetry 0.00) at Yb. That isn't given as a value, since the f shell may be partly filled, and this calculation can't be relied on for which of its orbitals are filled.", "At Al, Vzz is under 0.005 in size, and is counted as zero.", "At Ge, a coarser mesh of k-points may change the gradient by up to a quarter, or by 0.04 × 10²¹ V/m² where it is small.", "At Ge the asymmetry comes out as 0.00, and 73Ge's coupling and highest NQR line as 0.097 and 0.016 MHz. Only Vzz is given as a value, and it shows only that the gradient is near zero, since in a metal so small a one may be mostly the k-mesh's noise.", "The remaining notes are on the crystal's structure and ground state.", "Spin–orbit coupling takes the ground state's density of states at the Fermi level from 0.36 to 1.95 per eV per atom. So large a change may come from a sharp peak, and is then unreliable."]}, "run_times": {"this_property": ["r²SCAN single point with electric field gradients (5 atoms, 4,500 k-points): 19 s on 16 vCPUs (AMD EPYC).", "r²SCAN single point with electric field gradients (5 atoms, 2,250 k-points): 19 s on 4 vCPUs (AMD EPYC).", "Together these used 6.3 vCPU-minutes."]}}